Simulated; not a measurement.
{"formula": "La2(C4O4)(SO4)2·4H2O", "space_group": "P2_1/c", "property": "Bader charges", "method": {"name": "r²SCAN+rVV10, with Bader's analysis of the density", "program": "our DFT code", "known_error": "In our tests on over 100 crystals, our DFT code's and VASP's mean charges of an element differed by 0.01 e in the median, and by about 0.3 e at most, in perchlorates, where our DFT code's match a calculation with all the electrons."}, "notes": ["Sites are numbered by element in the order of the structure's list, and are given only where an element's atoms differ by 0.05 e or more.", "A Bader charge is not an oxidation state: in a salt it's usually smaller, and in an alloy it also counts how the atoms share the space.", "Our own script averages the atoms' charges, and gives any maximum of the density on a bond between two like atoms of a non-metal or metalloid to those atoms.", "The remaining notes are on the crystal's structure and ground state.", "The gap in r²SCAN+rVV10 is typically 20 to 30% too narrow, by our tests."], "values": {"mean_charges_e": {"La": 2.36, "H": 0.63, "C": 0.89, "S": 4.1, "O": -1.34}, "charges_of_unlike_sites_e": {"O1": -1.24, "O2": -1.42, "O3": -1.43, "O4": -1.29, "O5": -1.42, "O6": -1.23, "O7": -1.28, "O8": -1.43}, "mean_basin_volumes_Å3": {"La": 17.5, "H": 2.0, "C": 7.2, "S": 3.4, "O": 15.7}}, "structure": {"cell": {"a": 6.496, "b": 10.899, "c": 10.789, "beta": 117.92}, "sites": [["La", "4e", 0.0602, 0.1583, 0.3921], ["H", "4e", 0.0555, 0.5214, 0.6607], ["H", "4e", 0.1363, 0.1037, 0.1285], ["H", "4e", 0.3036, 0.1006, 0.7011], ["H", "4e", 0.4586, 0.2091, 0.7031], ["C", "4e", 0.3623, 0.0566, 0.9834], ["C", "4e", 0.4184, 0.5238, 0.3948], ["S", "4e", 0.2729, 0.6762, 0.9625], ["O", "4e", 0.1252, 0.0572, 0.2021], ["O", "4e", 0.1433, 0.5634, 0.9668], ["O", "4e", 0.1953, 0.7107, 0.8152], ["O", "4e", 0.1911, 0.1231, 0.9618], ["O", "4e", 0.2137, 0.7283, 0.5382], ["O", "4e", 0.2971, 0.1844, 0.6667], ["O", "4e", 0.3204, 0.5492, 0.267], ["O", "4e", 0.4766, 0.1523, 0.467]], "relaxed_in": "r²SCAN+rVV10", "starting_structure": "a measured one from the Crystallography Open Database"}, "ground_state": {"method": "r²SCAN+rVV10", "program": "our DFT code", "energy_above_hull_meV_per_atom": 90, "magnetic_order": "none"}, "run_times": {"this_property": ["Our DFT code, r²SCAN+rVV10 single point with Bader charges (64 atoms, 60 k-points): 40 s on 16 vCPUs (AMD EPYC)."]}}